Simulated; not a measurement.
{"formula": "LaZn2In2", "space_group": "I4/mmm", "property": "Bader charges", "method": {"name": "r²SCAN, with Bader's analysis of the density", "program": "our DFT code", "known_error": "In our tests on over 100 crystals, our DFT code's and VASP's mean charges of an element differed by 0.01 e in the median, and by about 0.3 e at most, in perchlorates, where our DFT code's match a calculation with all the electrons."}, "notes": ["A Bader charge is not an oxidation state: in a salt it's usually smaller, and in an alloy it also counts how the atoms share the space.", "Our own script averages the atoms' charges, and gives any maximum of the density on a bond between two like atoms of a non-metal or metalloid to those atoms.", "Electrons between the atoms, as in an electride, count as an atom's unless the density has a maximum there."], "structure": {"cell": {"a": 4.44, "c": 11.431}, "sites": [["La", "2a", 0, 0, 0], ["Zn", "4e", 0, 0, 0.3952], ["In", "4d", 0, 0.5, 0.25]], "relaxed_in": "r²SCAN", "starting_structure": "a calculated one from the Open Quantum Materials Database"}, "values": {"mean_charges_e": {"La": 1.45, "Zn": -0.44, "In": -0.29}, "mean_basin_volumes_Å3": {"La": 24.6, "Zn": 19.4, "In": 24.6}}, "ground_state": {"method": "r²SCAN", "program": "our DFT code", "energy_above_hull_meV_per_atom": 0, "magnetic_order": "none"}, "run_times": {"this_property": ["Our DFT code, r²SCAN single point with Bader charges (5 atoms, 864 k-points): 16 s on 4 vCPUs (AMD EPYC)."]}}